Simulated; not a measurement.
{"formula": "GaPTeSe3", "space_group": "P1", "property": "electronic permittivity and Born charges", "method": {"name": "HSE06 perturbation theory, with the ions held, on the structure from r²SCAN+rVV10", "program": "dft", "known_error": "In our tests of HSE06 on 19 crystals without moments, the electronic permittivity was typically 2% from the measured one, and at worst 35% too low."}, "notes": ["The indices and the reflectance, at normal incidence, hold well below the gap and above the vibrations, and the polarisability is by Clausius and Mossotti's relation. A single permittivity is a mean over directions, and the single index and the reflectance follow from the mean electronic permittivity. The principal indices are listed lowest first, and the birefringence is their spread.", "Tensors have x along a and y in the plane of a and b, and a Born tensor is that of the atom at its site's listed position, with a row for each direction of the field. An element's sites are numbered in the structure's order.", "The structure's stability wasn't tested in HSE06.", "The values leave out spin–orbit coupling.", "The remaining notes are on the crystal's structure and ground state.", "Without spin–orbit coupling, a narrow gap in r²SCAN+rVV10 of a compound of Sb, Te, Hg or Tl can be too wide as well as too narrow."], "caution": "Some of these results are doubtful; see the notes after them.", "values": {"electronic_permittivity": 7.07, "refractive_index": 2.66, "principal_refractive_indices": [2.607, 2.63, 2.738], "birefringence": 0.131, "reflectance_below_the_gap": 0.206, "electronic_polarisability_Å3_per_formula_unit": 26.4, "electronic_permittivity_tensor": [[7.03, 0.01, 0.33], [0.01, 6.92, 0], [0.33, 0, 7.27]], "born_charges_e": [{"site": "Ga", "mean": 2.71, "tensor": [[2.73, 0.88, -0.14], [-1.0, 2.76, -0.03], [0.12, 0.06, 2.63]]}, {"site": "P", "mean": 2.23, "tensor": [[2.08, -0.92, 0.04], [0.79, 2.22, 0.01], [-0.17, 0.21, 2.4]]}, {"site": "Te", "mean": -0.68, "tensor": [[-0.06, 0.17, 0.3], [0.38, -1.31, 0.01], [0.52, -0.15, -0.66]]}, {"site": "Se1", "mean": -1.53, "tensor": [[-1.82, 0.02, 0.31], [-0.17, -1.12, -0.24], [0.34, -0.16, -1.67]]}, {"site": "Se2", "mean": -1.46, "tensor": [[-1.08, 0.02, -0.08], [0.04, -1.87, 0.67], [-0.22, 0.62, -1.42]]}, {"site": "Se3", "mean": -1.27, "tensor": [[-1.85, -0.17, -0.43], [-0.05, -0.68, -0.42], [-0.59, -0.57, -1.27]]}]}, "structure": {"cell": {"a": 5.804, "b": 5.954, "c": 6.246, "alpha": 116.29, "beta": 117.35, "gamma": 90.65}, "sites": [["Ga", "1a", 0, 0, 0], ["P", "1a", 0.262, 0.7711, 0.5082], ["Te", "1a", 0.8555, 0.41, 0.2354], ["Se", "1a", 0.1556, 0.1139, 0.75], ["Se", "1a", 0.3775, 0.8747, 0.2634], ["Se", "1a", 0.5966, 0.6492, 0.7539]], "relaxed_in": "r²SCAN+rVV10", "starting_structure": "a calculated one from the Open Quantum Materials Database"}, "ground_state": {"method": "r²SCAN+rVV10", "program": "dft", "energy_above_hull_meV_per_atom": 59, "magnetic_order": "none"}, "notes_on_the_results": {"notes": ["Where the gap without exact exchange is narrow or closed, as it is here, HSE06's electronic permittivity can be far off."]}, "run_times": {"this_property": ["HSE06 single point (6 atoms, 3×3×3 k-mesh): 15 s on 16 vCPUs (Intel Xeon).", "HSE06 DFPT permittivity and Born charges with their ground state (6 atoms, 3×3×3 k-mesh, further k-points of its own for the field's response): 3.0 min on 16 vCPUs (AMD EPYC).", "Together these used 53 vCPU-minutes."]}}